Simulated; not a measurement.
{"formula": "CoPd", "space_group": "Pmma", "property": "relaxed structure and formation energy", "method": {"name": "r²SCAN", "program": "dft", "known_error": "On magnetic metals in our tests, it missed measured formation enthalpies by 0.08 eV per atom and volumes by 2% on average. Its competing phases and elements may have used one too. Put on one zero, their energies agreed within 0.13 meV per atom in nine of ten, but about one magnetic run in fifty ended in another state."}, "notes": ["A learned potential took the relaxation's first steps, and DFT finished it. No distortion of lower symmetry was looked for, except any that an order of spins or orbitals brings, so the crystal may be unstable against one.", "The hull is built from a list of measured and predicted phases of these elements, in the same method. Most of those were relaxed by a learned potential and then loosely by DFT, which in a few left the potential's cell as it was.", "In our tests the cohesive energies of 22 transition metals missed by 0.4 eV per atom on average, and a compound carries its elements' errors in proportion.", "The states at the Fermi level are averaged over about 0.1 eV.", "The formation energy is relative to ferromagnetic fcc Co (lower in r²SCAN than its usual form) and fcc Pd (ferromagnetic in r²SCAN, unlike the real metal; the moments lower it by about 10 meV per atom).", "r²SCAN puts the magnetic metals Cr, Fe and Co too low in energy beside many of their compounds, so one that has been made can seem unstable, most of all where that element is among its competing phases. In our tests, the formation energies of CoSb, Co₂P, Zr₂Co, HfCo₂, FeGe, FeSi and Cr₃Si lay about 0.1 to 0.2 eV per atom above measured ones, but those of Pt's alloys with Cr or Fe (CrPt₃, FePt, FePt₃ and Fe₃Pt) lay about as far below.", "r²SCAN can give a metal moments that are too large, or that the real one lacks, and can choose the wrong order."], "values": {"formation_energy_eV_per_atom": 0.037, "energy_above_hull_meV_per_atom": 56, "cohesive_energy_eV_per_atom": 4.38, "band_gap_eV": 0.0, "states_at_fermi_level_per_eV_per_atom": 0.64, "unenhanced_sommerfeld_coefficient_mJ_per_K2_per_mol_of_atoms": 1.51, "density_g_per_cm3": 10.45, "volume_Å3_per_atom": 13.14, "magnetic_order": "ferromagnetic", "kind_of_order_is_decided_in_this_method": true, "net_moment_μB_per_formula_unit": 2.42, "dimensions_of_bonding": 3, "is_polar": false, "nearest_neighbours_Å": {"Co–Co": 2.58, "Co–Pd": 2.6}, "neighbours": {"Co": "4 Co (2 at 2.58 and 2 at 2.65 Å) and 8 Pd (2 at 2.60, 4 at 2.63 and 2 at 2.75 Å) [anticuboctahedron]", "Pd": "8 Co (2 at 2.60, 4 at 2.63 and 2 at 2.75 Å) and 4 Pd (2 at 2.65 and 2 at 2.67 Å) [anticuboctahedron]"}, "lowest_mixture_of_other_formulas": [{"formula": "CoPd2", "space_group": "I4/mmm", "share_of_atoms": 0.75, "formation_energy_eV_per_atom": -0.025, "structure_is_from": "Alexandria"}, {"formula": "Co", "share_of_atoms": 0.25}], "energy_above_that_mixture_meV_per_atom": 56}, "measured": ["Measured on Pd0.5Co0.5 (alloy): band gap 0 eV (metallic, no gap).", "Measured on CoPd (alloy, Fm-3m): saturation moment per atom 1.165 μB (magnetic induction).", "Measured on CoPd (phase not stated): saturation moment per atom 1.16 μB."], "structure": {"cell": {"a": 4.269, "b": 2.648, "c": 4.648}, "sites": [["Co", "2e", 0.25, 0, 0.1557], ["Pd", "2f", 0.25, 0.5, 0.6732]], "relaxed_in": "r²SCAN", "before_relaxation": {"source": "a calculated one from the Open Quantum Materials Database", "space_group": "Pmma", "cell": {"a": 4.286, "b": 2.703, "c": 4.543}, "sites": [["Co", "2e", 0.25, 0, 0.1622], ["Pd", "2f", 0.25, 0.5, 0.6768]]}}, "notes_on_the_results": {"notes": ["Another structure of this formula, one built by analogy with a form of CoPt, in space group P4/mmm, lies 22 meV per atom above the crystal."]}, "run_times": {"relaxation_and_ground_state": ["The learned potential PET-OMat, first guess at the structure, which DFT may not use (4 atoms): 7 s on 4 vCPUs (Intel Xeon).", "r²SCAN single point, 14 runs: from 6 s (4 atoms, 840 k-points, light settings) to 20 s (8 atoms, 420 k-points, spin-polarised, light settings) on 4 vCPUs (AMD EPYC), summing to 2.8 min.", "r²SCAN single point, 6 runs (spin-polarised): from 9 s (8 atoms, 448 k-points, light settings) to 15 s (16 atoms, 210 k-points, light settings) on 16 vCPUs (AMD EPYC), summing to 68 s.", "r²SCAN relaxation, 5 runs (spin-polarised): from 8 s (4 atoms, 672 k-points, 6 steps) to 27 s (8 atoms, 360 k-points, 10 steps) on 16 vCPUs (AMD EPYC), summing to 89 s.", "r²SCAN single point (4 atoms, 840 k-points, spin-polarised, light settings): 22 s on 4 vCPUs (AMD EPYC).", "r²SCAN single point with band energies (4 atoms, 3,960 k-points, bands at 624 k-points, spin-polarised): 22 s on 16 vCPUs (AMD EPYC).", "Together these used 61 vCPU-minutes."]}}